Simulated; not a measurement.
{"formula": "BaFe2OS2", "space_group": "Pmmn", "property": "vacancy", "of": {"defect": "Fe vacancy", "charge": 0}, "method": {"name": "r²SCAN supercell, relaxed in a fixed cell", "program": "dft", "known_error": "In 25 pure metals the vacancy's energy was 0.3 eV from the measured one on average and up to 1.1 eV off, and five vacancies other than O's in compounds with a gap were 0.2 to 1.1 eV too low; no alloy or metallic compound was checked, and of magnetic compounds only two oxides, whose O vacancies were 0.3 and 0.9 eV too high."}, "notes": ["It is in an antiferromagnetic supercell of 72 atoms that repeats every 10.3 Å.", "Only the neutral defect was calculated, though in a crystal with a gap a charged one may cost less.", "The remaining notes are on the crystal's structure and ground state.", "r²SCAN can choose the wrong magnetic order, or give one to a crystal that really has none.", "r²SCAN puts the magnetic metals Cr, Fe and Co too low in energy beside many of their compounds, so this crystal's energy above the hull may be too high."], "caution": "Some of these results are doubtful; see the notes after them.", "structure": {"origin_choice": 2, "cell": {"a": 3.956, "b": 9.447, "c": 6.528}, "sites": [["Ba", "2a", 0.25, 0.25, 0.011], ["Fe", "4e", 0.25, 0.5729, 0.3872], ["O", "2b", 0.25, 0.75, 0.2607], ["S", "4e", 0.25, 0.5405, 0.7374]], "relaxed_in": "r²SCAN", "starting_structure": "a calculated one from the Materials Project"}, "values": {"formation_energy_with_its_atom_put_in_its_element_eV": 0.47, "the_same_with_no_atom_moved_eV": 1.19, "element_as": "ferromagnetic bcc Fe (space group Im-3m)", "change_of_net_moment_muB": 6.0}, "ground_state": {"method": "r²SCAN", "program": "dft", "energy_above_hull_meV_per_atom": 16, "magnetic_order": "antiferromagnetic"}, "notes_on_the_results": {"notes": ["Relaxing moves the nearest atom, O, by 0.28 Å outwards.", "The crystal's gap in r²SCAN is 0.56 eV, and the vacancy leaves 1.0 empty states in it, about 0.3 eV above the valence band. Further empty levels lie down to about 0.1 eV under the conduction band.", "Many real oxides, nitrides and halides trap a hole on one or two anions beside a cation's vacancy, and a functional without exact exchange tends to spread it. So such a vacancy's empty levels may lie much deeper in the gap, and nothing here shows that it is a shallow acceptor.", "A learned potential (PET-OMat) gave DFT its first guess, and found no other low minimum by pushing the atoms around this vacancy. Eight further starting structures for DFT had a new bond between two of the vacancy's anions, or one anion moved into the empty site. Those gave no clearly lower form.", "The crystal lies above a mixture that has elemental Fe, so Fe's chemical potential in it may be above the element's, which would raise the energy by as much.", "The remaining notes are on the crystal's structure and ground state.", "In its magnetic order, a distortion strains the crystal by up to 0.8% and shifts atoms by up to 0.04 Å, which is averaged out in the structure that is given.", "Without a U, the gap in r²SCAN of a compound with moments on an open d shell can be several times too narrow."]}, "run_times": {"this_property": ["The learned potential PET-OMat, relaxations of a supercell with a vacancy (71 atoms, 1 defect position): 2.0 min on 16 vCPUs (AMD EPYC).", "r²SCAN relaxation in a fixed cell, 10 runs (8 k-points, spin-polarised): from 4.2 min (71 atoms, 13 steps) to 15 min (71 atoms, 26 steps) on 16 vCPUs, summing to 86 min.", "r²SCAN single point, 13 runs (spin-polarised): from 16 s (24 atoms, 24 k-points) to 3.7 min (71 atoms, 36 k-points) on 16 vCPUs, summing to 27 min.", "Together these used 31 vCPU-hours.", "Its runs, timed or not, include those on the perfect crystal, but not any shared ones behind its element's energy."]}}